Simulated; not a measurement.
{"formula": "Cs2TlYF6", "space_group": "Fm-3m", "property": "refractive index and optical absorption", "method": {"name": "r²SCAN with spin–orbit coupling, by independent particles, with the shift that would give HSE06's gap without the coupling, and without excitons, local fields or phonons", "program": "dft", "known_error": "In our tests it missed 15 measured gaps of compounds of Tl, Pb or Bi by 0.4 eV on average, mostly too low, and eight refractive indices were 4% too high."}, "notes": ["Each transition is smeared by 0.1 eV, which limits how well an onset is placed.", "In our tests on five halides of Tl or Pb, HSE06's gap with the coupling was 0.4 to 1.0 eV narrower than the measured one.", "The remaining notes are on the crystal's structure and ground state.", "The gap of a halide in r²SCAN is typically 25 to 35% too narrow, by our tests.", "With spin–orbit coupling a gap in r²SCAN is usually too narrow, so it needn't be nearer the real one than the gap without."], "structure": {"cell": {"a": 9.645}, "sites": [["Cs", "8c", 0.25, 0.25, 0.25], ["Tl", "4a", 0, 0, 0], ["Y", "4b", 0.5, 0.5, 0.5], ["F", "24e", 0.2756, 0, 0]], "relaxed_in": "r²SCAN", "starting_structure": "a calculated one from the Materials Project"}, "values": {"refractive_index_at_long_wavelengths": 1.58, "electronic_permittivity": 2.5, "refractive_index_at_589_nm": 1.6, "abbe_number": 43, "onset_of_direct_absorption_at_1_per_μm_eV": 5.82, "onset_above_band_gap_eV": 0.09, "onset_of_direct_absorption_at_10_per_μm_eV": 5.85, "direct_absorption_at_589_nm_per_μm": 0, "efficiency_of_an_ideal_solar_cell_0.5_μm_thick_by_direct_absorption_percent": 0.0}, "ground_state": {"method": "r²SCAN", "program": "dft", "energy_above_hull_meV_per_atom": 18, "magnetic_order": "none"}, "notes_on_the_results": {"notes": ["Every transition is moved up by 0.68 eV, which without the coupling would make the least direct gap 6.30 eV, as in HSE06. The coupling narrows r²SCAN's least direct gap by 0.48 eV, to 5.14 eV, which the shift makes 5.82 eV. It narrows r²SCAN's band gap by 0.27 eV, and the same change turns the 6.00 eV in HSE06 into 5.73 eV.", "Up to 13 eV, the mean ε₂, smoothed by 0.1 eV, has 6 peaks, of which the lowest in energy and the most prominent are 2.3 at 6.1 eV, 2.0 at 7.0 eV, 1.7 at 9.2 eV and 3.6 at 10.6 eV.", "Without the coupling, by the same functional and shift, absorption would reach 1 per μm at 6.30 eV, which is 0.30 eV above its band gap of 6.00 eV; the index at 589 nm would be 1.59; the Abbe number would be 45.7; a film's efficiency would be 0.0%."]}, "run_times": {"this_property": ["r²SCAN single point (10 atoms, 4×4×4 k-mesh): 4 s on 4 vCPUs (Intel Xeon).", "HSE06 single point with band energies (10 atoms, 3×3×3 k-mesh, bands at 4 k-points): 12 s on 16 vCPUs (Intel Xeon).", "r²SCAN+SOC single point with band energies (10 atoms, 4×4×4 k-mesh, with a search for the band edges over many further k-points): 12 s on 16 vCPUs (Intel Xeon).", "r²SCAN+SOC single point with independent-particle optics (10 atoms, 4×4×4 k-mesh, 24×24×24 k-mesh for the optics, 186 bands): 4.7 min on 16 vCPUs (Intel Xeon).", "r²SCAN single point with independent-particle optics (10 atoms, 4×4×4 k-mesh, 24×24×24 k-mesh for the optics, 93 bands): 50 s on 16 vCPUs (Intel Xeon).", "r²SCAN single point with independent-particle optics (10 atoms, 4×4×4 k-mesh, 93 bands, k·p interpolation between the k-points): 18 s on 4 vCPUs (Intel Xeon).", "Together these used 96 vCPU-minutes."]}}